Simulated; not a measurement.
{"material": "YB₂ on InGaAs₂(110)", "family": "metallic compounds on III–V and II–VI semiconductors", "design": {"semiconductor": "InGaAs2", "face": "(110)", "contact": "YB2"}, "name": "YB₂ on InGaAs₂(110)", "semiconductor": "InGaAs2", "semiconductor_face": "(110)", "contact": "YB2", "contact_structure": "relaxed from COD 1510853", "contact_space_group": "P6/mmm", "spin": "none, so any magnetic order is left out", "terminating_element": null, "segregated_element": null, "method": "Periodic cells of alternating semiconductor and contact, each with two interfaces and its own orientation of the contact, which takes the strain. The learned potential PET-MAD chose each cell's endings and arrangement. Our DFT code then relaxed all but the semiconductor's middle in r²SCAN (PAW, 480 eV). A barrier joins r²SCAN's Fermi level to the bulk's HSE06 band edges through the electrostatic potential in that middle, with spin–orbit coupling in the valence edge. It and the interface energy are means of the cell's two interfaces. The interface energy is against the bulk semiconductor and the strained contact, whose strain energy is the learned potential's, at the chemical potentials given, which are in the middle of any range that is left free, and against the pure element for any added atoms. That with no reservoir has each cell at the potentials that favour it least, of those that the two crystals allow with the difference between the two mixed elements held as given. A relaxation has settled once its forces are under 0.12 eV/Å and the next step promises under 0.03 eV, or once they are under 0.35 eV/Å and two steps have gained under 0.03 eV.", "check_against_measurements": {"summary": "This method failed its comparison with measurements on such contacts. Against 47 published barriers of cleanly laid contacts on III–V crystals, nearly all pure metals and two on an antimony-covered face, it was 0.30 eV off (root mean square), and 0.19 eV too low on average. The difference between two contacts on one crystal was 0.22 eV off, which is worse than the 0.17 eV of predicting none, though the difference between two semiconductors under one metal did beat that. These compounds, the ordered alloys and interface energies are unchecked. So these values are this method's, and aren't known to be a real contact's.", "properties": {}}, "notes": ["arsenic's chemical potential is against its layers as r²SCAN relaxed them, which lie much further apart than in grey arsenic", "every interface is clean and at 0 K; the search lets the outer 3 to 4 Å of each crystal mix, which for a reactive metal can take up most or all of the contact, as that may be only 11 Å thick", "the search is short and can miss the lowest arrangement, and the barriers have no image lowering or band bending", "the k-mesh is shifted to leave out the zone's centre, so states at a band's very edge aren't sampled; a negative barrier means that the Fermi level lies in the band, and its size is rough", "VASP supplied the band edges' small steps from the k-mesh to the true extrema, and the spin–orbit shift", "the two mixed elements' chemical potentials differ as the energies of formation of InAs and GaAs do, or as nearly as the contact allows", "InGaAs₂ is an ordered crystal, which stands for the alloy with equal parts"], "caution": "Some of these results are doubtful; see the notes after them.", "electron_barrier_eV": -0.08, "hole_barrier_eV": 0.6, "hse06_band_gap_eV": 0.52, "interface_energy_J_per_m2": 0.4, "interface_energy_with_no_reservoir_J_per_m2": 1.3, "values_are": "means over the cells", "cells_without_a_result": 0, "barrier_standard_error_eV": 0.12, "barrier_standard_error_is": "from these cells' scatter", "chemical_potentials_against_the_elements_eV": {"In": -0.36, "Ga": -0.49, "As": -0.36, "Y": -0.96, "B": -0.48}, "cells": [{"contact_face": "(0001)", "contact_strains_percent": [3.6, 0.7], "area_angstrom2": 98.4, "formula": "As47B60Ga23In21Y43", "electron_barrier_eV": -0.25, "hole_barrier_eV": 0.77, "interface_energy_J_per_m2": 0.36, "rough_electron_barriers_at_the_semiconductors_upper_and_lower_faces_from_the_field_in_its_middle_eV": [0.0, -0.49], "k_mesh": [4, 2, 1], "largest_force_eV_per_angstrom": 0.08, "relaxation_settled": true, "thickest_mixed_layer_angstrom": 1.8, "contact_atoms": 103, "contact_atoms_over_3.6_angstrom_from_the_semiconductors": 80, "structure_from_the_learned_potential": {"lattice_angstrom": [[0.0, 5.92, 0.0], [-16.617, 0.0, 0.0], [2.775, 1.281, 37.827]], "species": ["B", "B", "B", "B", "B", "B", "B", "B", "B", "B", "B", "B", "B", "B", "B", "B", "B", "B", "B", "B", "Y", "Y", "Y", "Y", "Y", "Y", "Y", "Y", "Y", "Y", "As", "Ga", "As", "As", "As", "Ga", "Ga", "Ga", "In", "Y", "Y", "As", "As", "As", "In", "As", "In", "In", "As", "Ga", "Ga", "Ga", "Ga", "As", "As", "As", "As", "In", "As", "In", "As", "In", "As", "In", "Ga", "As", "Ga", "As", "Ga", "As", "Ga", "As", "As", "In", "As", "In", "As", "In", "As", "In", "Ga", "As", "Ga", "As", "Ga", "As", "Ga", "As", "As", "In", "As", "In", "As", "In", "As", "In", "Ga", "As", "Ga", "As", "Ga", "As", "Ga", "As", "As", "As", "As", "In", "As", "In", "In", "In", "Y", "Ga", "Ga", "Ga", "As", "As", "In", "As", "As", "As", "As", "As", "Y", "Y", "Y", "Y", "Y", "Y", "Y", "Y", "Y", "Y", "B", "B", "B", "B", "B", "B", "B", "B", "B", "B", "B", "B", "B", "B", "B", "B", "B", "B", "B", "B", "Y", "Y", "Y", "Y", "Y", "Y", "Y", "Y", "Y", "Y", "B", "B", "B", "B", "B", "B", "B", "B", "B", "B", "B", "B", "B", "B", "B", "B", "B", "B", "B", "B", "Y", "Y", "Y", "Y", "Y", "Y", "Y", "Y", "Y", "Y"], "cartesian_positions_angstrom": [[-16.33, 4.323, -15.931], [-14.695, 1.298, -15.922], [-11.337, 5.178, -15.909], [-13.006, 4.219, -15.913], [-1.388, 5.284, -15.929], [-1.389, 1.339, -15.925], [-3.053, 4.301, -15.928], [-14.713, 5.231, -15.914], [-16.348, 2.267, -15.918], [-4.694, 5.218, -15.919], [-13.002, 2.273, -15.899], [-11.338, 1.331, -15.887], [-8.029, 5.17, -15.885], [-3.049, 2.309, -15.911], [-4.705, 1.356, -15.903], [-6.367, 4.231, -15.873], [-9.665, 4.223, -15.858], [-9.669, 2.279, -15.857], [-6.364, 2.305, -15.869], [-8.032, 1.355, -15.857], [-13.005, 0.243, -14.179], [-6.386, 0.286, -14.138], [-1.341, 3.364, -14.119], [-3.078, 0.372, -14.106], [-14.694, 3.216, -14.087], [-9.718, 0.28, -14.075], [-11.345, 3.287, -13.989], [-16.386, 0.36, -14.002], [-4.646, 3.308, -13.992], [-7.986, 3.266, -13.854], [-14.272, 0.85, -11.827], [-5.108, 5.245, -11.737], [-6.026, 1.768, -11.75], [-9.931, 1.913, -11.724], [-1.907, 1.907, -11.704], [-8.057, 5.789, -11.625], [-15.816, 4.597, -11.625], [-11.545, 5.832, -11.586], [-13.348, 3.486, -11.374], [-2.071, 5.054, -11.153], [-16.056, 1.737, -9.968], [-12.14, 4.753, -9.434], [-8.172, 4.742, -9.366], [-4.302, 4.672, -9.338], [-6.318, 2.918, -9.415], [-0.073, 4.503, -9.218], [-10.179, 3.045, -9.343], [-2.424, 2.846, -9.129], [-14.498, 1.529, -7.499], [-12.502, 5.967, -7.271], [-8.308, 5.947, -7.22], [-4.223, 5.939, -7.191], [-16.376, 5.918, -7.158], [-10.363, 1.39, -7.313], [-6.242, 1.4, -7.29], [-2.034, 1.227, -7.199], [-12.462, 4.557, -5.193], [-14.54, 2.96, -5.193], [-8.308, 4.557, -5.193], [-10.385, 2.96, -5.193], [-4.154, 4.557, -5.193], [-6.231, 2.96, -5.193], [-16.617, 4.557, -5.193], [-2.077, 2.96, -5.193], [-12.462, 0.0, -3.116], [-14.54, 1.363, -3.116], [-8.308, 0.0, -3.116], [-10.385, 1.363, -3.116], [-4.154, 0.0, -3.116], [-6.231, 1.363, -3.116], [-16.617, 0.0, -3.116], [-2.077, 1.363, -3.116], [-12.462, 4.557, -1.038], [-14.54, 2.96, -1.038], [-8.308, 4.557, -1.038], [-10.385, 2.96, -1.038], [-4.154, 4.557, -1.038], [-6.231, 2.96, -1.038], [-16.617, 4.557, -1.038], [-2.077, 2.96, -1.038], [-12.462, 0.0, 1.038], [-14.54, 1.363, 1.038], [-8.308, 0.0, 1.038], [-10.385, 1.363, 1.038], [-4.154, 0.0, 1.038], [-6.231, 1.363, 1.038], [-16.617, 0.0, 1.038], [-2.077, 1.363, 1.038], [-12.462, 4.557, 3.116], [-14.54, 2.96, 3.116], [-8.308, 4.557, 3.116], [-10.385, 2.96, 3.116], [-4.154, 4.557, 3.116], [-6.231, 2.96, 3.116], [-16.617, 4.557, 3.116], [-2.077, 2.96, 3.116], [-12.462, 0.0, 5.193], [-14.54, 1.363, 5.193], [-8.308, 0.0, 5.193], [-10.385, 1.363, 5.193], [-4.154, 0.0, 5.193], [-6.231, 1.363, 5.193], [-16.617, 0.0, 5.193], [-2.077, 1.363, 5.193], [-12.629, 4.518, 7.095], [-0.08, 4.389, 7.094], [-8.335, 4.625, 7.204], [-10.474, 3.111, 7.157], [-4.011, 4.525, 7.339], [-6.162, 3.166, 7.249], [-14.64, 2.771, 7.459], [-2.108, 2.7, 7.465], [-8.412, 1.11, 8.745], [-0.21, 5.596, 9.171], [-12.848, 5.556, 9.291], [-3.869, 5.006, 9.776], [-14.845, 1.039, 9.709], [-2.203, 1.058, 9.713], [-10.536, 3.054, 9.976], [-6.395, 2.888, 10.12], [-6.38, 5.865, 10.204], [-13.218, 3.383, 10.308], [-10.557, 6.044, 10.284], [-0.386, 3.543, 10.361], [-8.543, 4.551, 12.2], [-15.154, 4.558, 12.258], [-3.724, 1.629, 12.167], [-0.27, 1.588, 12.233], [-2.011, 4.607, 12.321], [-13.496, 1.585, 12.402], [-5.284, 4.513, 12.406], [-11.812, 4.562, 12.492], [-6.993, 1.571, 12.532], [-10.2, 1.604, 12.644], [-0.266, 5.547, 14.12], [-15.229, 2.611, 14.137], [-1.949, 2.588, 14.114], [-1.97, 0.642, 14.119], [-15.232, 0.589, 14.154], [-3.598, 3.505, 14.163], [-0.272, 3.564, 14.169], [-3.613, 5.623, 14.169], [-13.561, 5.548, 14.214], [-5.246, 2.567, 14.22], [-5.244, 0.601, 14.22], [-13.562, 3.548, 14.249], [-8.566, 0.469, 14.277], [-8.561, 2.71, 14.284], [-6.943, 3.584, 14.266], [-11.905, 0.596, 14.291], [-6.936, 5.506, 14.27], [-11.916, 2.6, 14.29], [-10.188, 3.606, 14.314], [-10.187, 5.508, 14.318], [-10.23, 1.593, 16.211], [-8.56, 4.549, 16.231], [-13.579, 1.595, 16.157], [-11.91, 4.555, 16.196], [-0.281, 1.602, 16.093], [-15.245, 4.561, 16.118], [-3.588, 1.598, 16.129], [-1.939, 4.564, 16.099], [-6.907, 1.588, 16.186], [-5.239, 4.549, 16.157], [-8.566, 0.594, 18.105], [-6.895, 3.542, 18.101], [-11.906, 0.598, 18.087], [-10.241, 3.549, 18.104], [-15.24, 0.601, 18.05], [-13.578, 3.56, 18.069], [-1.931, 0.597, 18.044], [-0.278, 3.56, 18.041], [-5.242, 0.589, 18.079], [-3.583, 3.552, 18.061], [-8.564, 2.582, 18.106], [-6.895, 5.554, 18.101], [-11.902, 2.591, 18.086], [-10.238, 5.551, 18.103], [-15.238, 2.607, 18.047], [-13.574, 5.56, 18.066], [-1.931, 2.606, 18.043], [-0.278, 5.568, 18.039], [-5.243, 2.592, 18.081], [-3.586, 5.562, 18.062], [-10.234, 1.582, 20.003], [-8.565, 4.541, 20.011], [-13.578, 1.606, 19.978], [-11.912, 4.552, 19.99], [-0.282, 1.612, 19.969], [-15.238, 4.574, 19.97], [-3.589, 1.594, 19.999], [-1.934, 4.564, 19.977], [-6.898, 1.583, 20.022], [-5.242, 4.547, 20.007]]}, "structure_relaxed_in_r2scan": {"lattice_angstrom": [[0.0, 5.92, 0.0], [-16.617, 0.0, 0.0], [2.788, 1.24, 37.82]], "species": ["B", "B", "B", "B", "B", "B", "B", "B", "B", "B", "B", "B", "B", "B", "B", "B", "B", "B", "B", "B", "Y", "Y", "Y", "Y", "Y", "Y", "Y", "Y", "Y", "Y", "As", "Ga", "As", "As", "As", "Ga", "Ga", "Ga", "In", "Y", "Y", "As", "As", "As", "In", "As", "In", "In", "As", "Ga", "Ga", "Ga", "Ga", "As", "As", "As", "As", "In", "As", "In", "As", "In", "As", "In", "Ga", "As", "Ga", "As", "Ga", "As", "Ga", "As", "As", "In", "As", "In", "As", "In", "As", "In", "Ga", "As", "Ga", "As", "Ga", "As", "Ga", "As", "As", "In", "As", "In", "As", "In", "As", "In", "Ga", "As", "Ga", "As", "Ga", "As", "Ga", "As", "As", "As", "As", "In", "As", "In", "In", "In", "Y", "Ga", "Ga", "Ga", "As", "As", "In", "As", "As", "As", "As", "As", "Y", "Y", "Y", "Y", "Y", "Y", "Y", "Y", "Y", "Y", "B", "B", "B", "B", "B", "B", "B", "B", "B", "B", "B", "B", "B", "B", "B", "B", "B", "B", "B", "B", "Y", "Y", "Y", "Y", "Y", "Y", "Y", "Y", "Y", "Y", "B", "B", "B", "B", "B", "B", "B", "B", "B", "B", "B", "B", "B", "B", "B", "B", "B", "B", "B", "B", "Y", "Y", "Y", "Y", "Y", "Y", "Y", "Y", "Y", "Y"], "cartesian_positions_angstrom": [[-16.333, 4.378, -15.891], [-14.686, 1.338, -15.904], [-11.331, 5.229, -15.894], [-13.027, 4.301, -15.891], [-1.396, 5.306, -15.897], [-1.4, 1.357, -15.892], [-3.05, 4.333, -15.898], [-14.7, 5.279, -15.88], [-16.342, 2.28, -15.878], [-4.694, 5.224, -15.876], [-13.013, 2.308, -15.875], [-11.325, 1.39, -15.877], [-8.029, 5.171, -15.852], [-3.048, 2.331, -15.886], [-4.717, 1.404, -15.889], [-6.375, 4.254, -15.855], [-9.67, 4.266, -15.845], [-9.683, 2.321, -15.868], [-6.366, 2.334, -15.87], [-8.03, 1.411, -15.837], [-12.965, 0.327, -14.148], [-6.383, 0.314, -14.146], [-1.342, 3.357, -14.105], [-3.104, 0.409, -14.072], [-14.705, 3.275, -14.093], [-9.688, 0.318, -14.084], [-11.37, 3.35, -14.027], [-16.387, 0.393, -14.003], [-4.664, 3.321, -14.005], [-8.025, 3.287, -13.893], [-14.324, 0.763, -11.802], [-5.108, 5.262, -11.719], [-6.096, 1.849, -11.785], [-10.199, 1.947, -11.767], [-1.932, 1.895, -11.692], [-7.902, 5.632, -11.657], [-15.807, 4.567, -11.582], [-11.312, 5.577, -11.592], [-13.323, 3.394, -11.375], [-2.082, 5.063, -11.176], [-16.072, 1.773, -9.99], [-12.157, 4.706, -9.412], [-8.186, 4.676, -9.348], [-4.313, 4.666, -9.332], [-6.295, 2.899, -9.399], [-0.087, 4.498, -9.187], [-10.208, 3.0, -9.343], [-2.423, 2.842, -9.113], [-14.5, 1.527, -7.481], [-12.5, 5.964, -7.286], [-8.301, 5.922, -7.241], [-4.212, 5.93, -7.202], [-16.402, 5.928, -7.165], [-10.359, 1.367, -7.293], [-6.242, 1.38, -7.273], [-2.038, 1.227, -7.171], [-12.462, 4.557, -5.193], [-14.54, 2.96, -5.193], [-8.308, 4.557, -5.193], [-10.385, 2.96, -5.193], [-4.154, 4.557, -5.193], [-6.231, 2.96, -5.193], [-16.617, 4.557, -5.193], [-2.077, 2.96, -5.193], [-12.462, 0.0, -3.116], [-14.54, 1.363, -3.116], [-8.308, 0.0, -3.116], [-10.385, 1.363, -3.116], [-4.154, 0.0, -3.116], [-6.231, 1.363, -3.116], [-16.617, 0.0, -3.116], [-2.077, 1.363, -3.116], [-12.462, 4.557, -1.038], [-14.54, 2.96, -1.038], [-8.308, 4.557, -1.038], [-10.385, 2.96, -1.038], [-4.154, 4.557, -1.038], [-6.231, 2.96, -1.038], [-16.617, 4.557, -1.038], [-2.077, 2.96, -1.038], [-12.462, 0.0, 1.038], [-14.54, 1.363, 1.038], [-8.308, 0.0, 1.038], [-10.385, 1.363, 1.038], [-4.154, 0.0, 1.038], [-6.231, 1.363, 1.038], [-16.617, 0.0, 1.038], [-2.077, 1.363, 1.038], [-12.462, 4.557, 3.116], [-14.54, 2.96, 3.116], [-8.308, 4.557, 3.116], [-10.385, 2.96, 3.116], [-4.154, 4.557, 3.116], [-6.231, 2.96, 3.116], [-16.617, 4.557, 3.116], [-2.077, 2.96, 3.116], [-12.462, 0.0, 5.193], [-14.54, 1.363, 5.193], [-8.308, 0.0, 5.193], [-10.385, 1.363, 5.193], [-4.154, 0.0, 5.193], [-6.231, 1.363, 5.193], [-16.617, 0.0, 5.193], [-2.077, 1.363, 5.193], [-12.653, 4.49, 7.073], [-0.097, 4.393, 7.095], [-8.347, 4.615, 7.178], [-10.5, 3.096, 7.2], [-4.028, 4.55, 7.324], [-6.168, 3.152, 7.245], [-14.674, 2.769, 7.467], [-2.134, 2.726, 7.451], [-8.488, 1.096, 8.731], [-0.25, 5.611, 9.187], [-12.854, 5.58, 9.255], [-3.828, 5.08, 9.778], [-14.851, 1.056, 9.632], [-2.214, 1.136, 9.676], [-10.593, 3.054, 10.015], [-6.482, 2.884, 10.089], [-6.389, 5.863, 10.175], [-13.306, 3.475, 10.359], [-10.561, 5.982, 10.274], [-0.33, 3.578, 10.428], [-8.555, 4.54, 12.284], [-15.151, 4.575, 12.368], [-3.646, 1.624, 12.283], [-0.245, 1.576, 12.276], [-1.994, 4.595, 12.381], [-13.507, 1.58, 12.418], [-5.25, 4.514, 12.445], [-11.818, 4.56, 12.536], [-6.941, 1.569, 12.56], [-10.199, 1.58, 12.648], [-0.266, 5.556, 14.2], [-15.216, 2.616, 14.183], [-1.919, 2.589, 14.156], [-1.94, 0.624, 14.16], [-15.218, 0.584, 14.177], [-3.577, 3.503, 14.202], [-0.259, 3.549, 14.22], [-3.596, 5.616, 14.222], [-13.546, 5.558, 14.264], [-5.232, 2.583, 14.236], [-5.227, 0.573, 14.234], [-13.553, 3.533, 14.288], [-8.545, 0.447, 14.261], [-8.549, 2.719, 14.267], [-6.914, 3.58, 14.264], [-11.9, 0.579, 14.291], [-6.908, 5.498, 14.283], [-11.91, 2.608, 14.285], [-10.181, 3.597, 14.314], [-10.176, 5.5, 14.33], [-10.214, 1.589, 16.221], [-8.547, 4.548, 16.244], [-13.564, 1.594, 16.187], [-11.894, 4.551, 16.224], [-0.264, 1.596, 16.133], [-15.233, 4.561, 16.152], [-3.575, 1.592, 16.153], [-1.921, 4.556, 16.135], [-6.896, 1.587, 16.201], [-5.226, 4.545, 16.183], [-8.553, 0.58, 18.104], [-6.887, 3.527, 18.111], [-11.893, 0.585, 18.092], [-10.229, 3.528, 18.118], [-15.226, 0.584, 18.067], [-13.568, 3.54, 18.098], [-1.92, 0.576, 18.074], [-0.263, 3.538, 18.077], [-5.231, 0.572, 18.095], [-3.569, 3.526, 18.083], [-8.554, 2.596, 18.108], [-6.887, 5.567, 18.107], [-11.888, 2.601, 18.089], [-10.226, 5.571, 18.117], [-15.226, 2.615, 18.075], [-13.563, 5.575, 18.094], [-1.926, 2.611, 18.069], [-0.267, 5.577, 18.076], [-5.232, 2.599, 18.093], [-3.575, 5.571, 18.083], [-10.22, 1.585, 20.004], [-8.555, 4.548, 20.0], [-13.565, 1.606, 19.989], [-11.901, 4.553, 19.997], [-0.274, 1.602, 19.983], [-15.22, 4.57, 19.984], [-3.58, 1.584, 20.005], [-1.918, 4.552, 19.98], [-6.882, 1.582, 20.015], [-5.229, 4.543, 19.995]]}}, {"contact_face": "(10-10)", "contact_strains_percent": [0.5, -4.1], "area_angstrom2": 98.4, "formula": "As51B64Ga24In22Y43", "electron_barrier_eV": -0.14, "hole_barrier_eV": 0.66, "interface_energy_J_per_m2": 0.3, "rough_electron_barriers_at_the_semiconductors_upper_and_lower_faces_from_the_field_in_its_middle_eV": [-0.09, -0.19], "depth_of_the_deepest_atom_whose_bonding_differs_from_the_bulks_angstrom": 4.0, "k_mesh": [4, 4, 1], "largest_force_eV_per_angstrom": 0.087, "relaxation_settled": true, "thickest_mixed_layer_angstrom": 2.5, "contact_atoms": 107, "contact_atoms_over_3.6_angstrom_from_the_semiconductors": 71, "structure_from_the_learned_potential": {"lattice_angstrom": [[8.308, 5.92, 0.0], [-8.308, 5.92, 0.0], [-2.791, -3.815, 39.134]], "species": ["Y", "Y", "Y", "Y", "Y", "Y", "Y", "Y", "B", "B", "B", "B", "B", "B", "B", "B", "B", "B", "B", "B", "B", "B", "B", "B", "Y", "Y", "Y", "Y", "Y", "Y", "Y", "Y", "As", "As", "As", "As", "As", "In", "As", "Ga", "As", "Ga", "Ga", "As", "Ga", "Y", "In", "As", "As", "In", "As", "In", "As", "In", "Ga", "Ga", "Ga", "Ga", "As", "As", "As", "As", "As", "In", "As", "In", "As", "In", "As", "In", "Ga", "As", "Ga", "As", "Ga", "As", "Ga", "As", "As", "In", "As", "In", "As", "In", "As", "In", "Ga", "As", "Ga", "As", "Ga", "As", "Ga", "As", "As", "In", "As", "In", "As", "In", "As", "In", "Ga", "As", "Ga", "As", "Ga", "As", "Ga", "As", "As", "As", "As", "In", "As", "In", "In", "In", "Ga", "Y", "Ga", "As", "As", "Ga", "As", "Y", "Ga", "As", "In", "As", "As", "As", "Y", "Y", "Y", "Y", "Y", "Y", "Y", "Y", "B", "B", "B", "B", "B", "B", "B", "B", "B", "B", "B", "B", "B", "B", "B", "B", "Y", "Y", "Y", "Y", "Y", "Y", "Y", "Y", "B", "B", "B", "B", "B", "B", "B", "B", "B", "B", "B", "B", "B", "B", "B", "B", "Y", "Y", "Y", "Y", "Y", "Y", "Y", "Y", "B", "B", "B", "B", "B", "B", "B", "B", "B", "B", "B", "B", "B", "B", "B", "B"], "cartesian_positions_angstrom": [[-4.808, 4.594, -17.585], [1.428, 6.082, -17.574], [4.549, 6.837, -17.555], [-1.675, 5.328, -17.562], [0.363, 9.768, -17.557], [-0.649, 1.628, -17.497], [2.491, 2.356, -17.472], [-2.747, 8.999, -17.474], [2.454, 8.333, -16.646], [3.49, 4.638, -16.578], [-0.655, 7.533, -16.599], [-2.72, 3.135, -16.574], [-6.888, 6.032, -16.556], [-3.751, 6.728, -16.56], [6.598, 5.305, -16.511], [0.412, 3.859, -16.508], [0.91, 7.939, -15.901], [4.026, 8.712, -15.832], [5.011, 4.989, -15.757], [-2.209, 7.086, -15.758], [-5.334, 6.357, -15.744], [-0.151, 11.566, -15.737], [-1.15, 3.537, -15.739], [1.973, 4.317, -15.725], [2.942, 6.742, -14.625], [-3.268, 4.833, -14.559], [1.981, 10.126, -14.542], [-0.05, 5.83, -14.556], [0.978, 1.934, -14.503], [6.01, 7.216, -14.45], [-1.151, 9.047, -14.424], [-4.186, 7.921, -14.114], [4.812, 4.701, -13.571], [-0.27, 11.459, -13.56], [2.327, 4.258, -13.492], [-1.099, 3.522, -13.509], [0.949, 7.966, -12.723], [3.56, 8.641, -12.107], [-2.456, 7.222, -11.888], [-0.761, 5.51, -11.682], [-6.166, 7.284, -11.663], [-4.396, 5.584, -11.539], [4.72, 6.162, -11.424], [-1.663, 1.563, -11.338], [-8.104, 5.996, -11.07], [1.91, 5.988, -10.949], [-2.149, 8.729, -9.623], [4.142, 4.589, -9.451], [0.017, 10.284, -9.312], [2.232, 8.878, -9.442], [-0.016, 4.566, -9.31], [2.086, 2.828, -9.456], [-4.14, 4.7, -9.215], [-2.159, 3.005, -9.224], [-0.012, 11.77, -7.283], [4.171, 5.876, -7.264], [-0.011, 5.947, -7.23], [-4.132, 6.006, -7.177], [2.109, 7.252, -7.345], [-2.065, 7.348, -7.348], [-6.262, 7.282, -7.292], [6.236, 7.24, -7.245], [-4.154, 4.557, -5.193], [2.077, 8.88, -5.193], [0.0, 10.478, -5.193], [-2.077, 8.88, -5.193], [0.0, 4.557, -5.193], [-2.077, 2.96, -5.193], [4.154, 4.557, -5.193], [2.077, 2.96, -5.193], [-4.154, 5.92, -3.116], [2.077, 7.283, -3.116], [-8.308, 5.92, -3.116], [-2.077, 7.283, -3.116], [0.0, 5.92, -3.116], [6.231, 7.283, -3.116], [4.154, 5.92, -3.116], [-6.231, 7.283, -3.116], [-4.154, 4.557, -1.038], [2.077, 8.88, -1.038], [0.0, 10.478, -1.038], [-2.077, 8.88, -1.038], [0.0, 4.557, -1.038], [-2.077, 2.96, -1.038], [4.154, 4.557, -1.038], [2.077, 2.96, -1.038], [-4.154, 5.92, 1.038], [2.077, 7.283, 1.038], [-8.308, 5.92, 1.038], [-2.077, 7.283, 1.038], [0.0, 5.92, 1.038], [6.231, 7.283, 1.038], [4.154, 5.92, 1.038], [-6.231, 7.283, 1.038], [-4.154, 4.557, 3.116], [2.077, 8.88, 3.116], [0.0, 10.478, 3.116], [-2.077, 8.88, 3.116], [0.0, 4.557, 3.116], [-2.077, 2.96, 3.116], [4.154, 4.557, 3.116], [2.077, 2.96, 3.116], [-4.154, 5.92, 5.193], [2.077, 7.283, 5.193], [-8.308, 5.92, 5.193], [-2.077, 7.283, 5.193], [0.0, 5.92, 5.193], [6.231, 7.283, 5.193], [4.154, 5.92, 5.193], [-6.231, 7.283, 5.193], [-0.045, 10.542, 7.171], [4.253, 4.349, 7.224], [-4.135, 4.651, 7.285], [2.078, 9.019, 7.157], [-0.082, 4.718, 7.434], [1.972, 2.998, 7.273], [-2.082, 2.905, 7.279], [-1.879, 8.61, 7.497], [4.28, 6.014, 8.977], [-2.388, 5.625, 9.275], [-0.254, 11.91, 9.19], [2.273, 7.423, 9.278], [6.123, 7.417, 9.564], [-0.41, 7.681, 9.822], [1.346, 2.022, 9.773], [1.128, 4.98, 10.188], [-5.275, 6.584, 10.698], [0.147, 9.928, 10.61], [3.084, 9.611, 10.664], [-3.094, 7.75, 10.994], [-1.63, 4.131, 11.64], [4.084, 5.472, 11.593], [5.406, 7.752, 12.646], [-1.883, 9.991, 12.718], [2.179, 7.228, 12.755], [3.315, 3.137, 12.796], [0.282, 2.456, 12.776], [-0.897, 6.532, 12.818], [-3.907, 5.518, 12.893], [1.244, 10.841, 12.961], [4.312, 5.554, 13.964], [1.226, 4.837, 13.95], [7.458, 6.306, 13.97], [-1.843, 4.138, 13.959], [3.302, 9.299, 14.052], [0.192, 8.558, 14.077], [-6.024, 7.059, 14.1], [-2.926, 7.803, 14.154], [5.895, 5.946, 14.727], [2.776, 5.21, 14.736], [-0.307, 4.465, 14.759], [-3.428, 3.709, 14.768], [1.742, 8.938, 14.851], [-1.377, 8.209, 14.863], [-4.465, 7.415, 14.881], [0.713, 0.766, 14.878], [3.83, 7.425, 15.757], [-1.362, 2.238, 15.756], [4.86, 3.751, 15.794], [0.721, 6.685, 15.786], [1.752, 3.013, 15.792], [-0.34, 10.405, 15.818], [-2.385, 5.949, 15.813], [-5.506, 5.208, 15.842], [5.895, 5.956, 16.821], [-3.424, 3.714, 16.794], [1.755, 8.914, 16.826], [0.708, 0.782, 16.826], [-0.324, 4.461, 16.786], [-4.477, 7.439, 16.846], [2.797, 5.218, 16.807], [-1.372, 8.189, 16.846], [7.457, 6.324, 17.727], [-1.878, 4.092, 17.7], [3.314, 9.276, 17.718], [-6.041, 7.066, 17.749], [1.238, 4.842, 17.706], [-2.926, 7.812, 17.749], [4.352, 5.583, 17.712], [0.192, 8.552, 17.738], [0.195, 2.623, 18.691], [-0.848, 6.329, 18.68], [-3.964, 5.585, 18.701], [3.314, 3.364, 18.705], [2.276, 7.065, 18.684], [-1.882, 10.028, 18.719], [5.39, 7.798, 18.685], [1.233, 10.77, 18.719], [7.465, 6.318, 19.694], [-1.886, 4.107, 19.642], [3.308, 9.283, 19.667], [-6.04, 7.063, 19.699], [1.237, 4.847, 19.647], [-2.929, 7.809, 19.696], [4.359, 5.577, 19.687], [0.189, 8.551, 19.681], [0.711, 0.776, 20.624], [-0.331, 4.491, 20.544], [-3.449, 3.732, 20.559], [-4.495, 7.422, 20.62], [2.805, 5.219, 20.578], [-1.377, 8.177, 20.605], [5.926, 5.943, 20.61], [1.752, 8.908, 20.579]]}, "structure_relaxed_in_r2scan": {"lattice_angstrom": [[8.308, 5.92, 0.0], [-8.308, 5.92, 0.0], [-2.825, -3.894, 39.117]], "species": ["Y", "Y", "Y", "Y", "Y", "Y", "Y", "Y", "B", "B", "B", "B", "B", "B", "B", "B", "B", "B", "B", "B", "B", "B", "B", "B", "Y", "Y", "Y", "Y", "Y", "Y", "Y", "Y", "As", "As", "As", "As", "As", "In", "As", "Ga", "As", "Ga", "Ga", "As", "Ga", "Y", "In", "As", "As", "In", "As", "In", "As", "In", "Ga", "Ga", "Ga", "Ga", "As", "As", "As", "As", "As", "In", "As", "In", "As", "In", "As", "In", "Ga", "As", "Ga", "As", "Ga", "As", "Ga", "As", "As", "In", "As", "In", "As", "In", "As", "In", "Ga", "As", "Ga", "As", "Ga", "As", "Ga", "As", "As", "In", "As", "In", "As", "In", "As", "In", "Ga", "As", "Ga", "As", "Ga", "As", "Ga", "As", "As", "As", "As", "In", "As", "In", "In", "In", "Ga", "Y", "Ga", "As", "As", "Ga", "As", "Y", "Ga", "As", "In", "As", "As", "As", "Y", "Y", "Y", "Y", "Y", "Y", "Y", "Y", "B", "B", "B", "B", "B", "B", "B", "B", "B", "B", "B", "B", "B", "B", "B", "B", "Y", "Y", "Y", "Y", "Y", "Y", "Y", "Y", "B", "B", "B", "B", "B", "B", "B", "B", "B", "B", "B", "B", "B", "B", "B", "B", "Y", "Y", "Y", "Y", "Y", "Y", "Y", "Y", "B", "B", "B", "B", "B", "B", "B", "B", "B", "B", "B", "B", "B", "B", "B", "B"], "cartesian_positions_angstrom": [[-4.732, 4.637, -17.592], [1.515, 6.102, -17.573], [4.631, 6.858, -17.567], [-1.585, 5.354, -17.571], [0.45, 9.817, -17.573], [-0.565, 1.666, -17.514], [2.554, 2.397, -17.52], [-2.66, 9.045, -17.524], [2.548, 8.361, -16.667], [3.576, 4.661, -16.593], [-0.575, 7.578, -16.645], [-2.638, 3.167, -16.599], [-6.81, 6.086, -16.584], [-3.676, 6.796, -16.639], [6.678, 5.345, -16.534], [0.496, 3.898, -16.519], [0.995, 7.978, -15.915], [4.114, 8.746, -15.855], [5.104, 5.002, -15.774], [-2.125, 7.142, -15.815], [-5.246, 6.433, -15.788], [-0.064, 11.599, -15.763], [-1.071, 3.535, -15.742], [2.046, 4.345, -15.738], [3.031, 6.75, -14.639], [-3.177, 4.907, -14.573], [2.066, 10.214, -14.604], [0.017, 5.858, -14.591], [1.067, 1.971, -14.512], [6.092, 7.257, -14.492], [-1.098, 9.154, -14.499], [-4.072, 8.043, -14.263], [4.905, 4.771, -13.577], [-0.163, 11.525, -13.562], [2.378, 4.281, -13.51], [-1.034, 3.564, -13.525], [1.054, 8.062, -12.94], [3.643, 8.754, -12.154], [-2.484, 7.236, -11.871], [-0.778, 5.513, -11.753], [-6.146, 7.274, -11.631], [-4.362, 5.627, -11.408], [4.683, 6.217, -11.467], [-1.684, 1.557, -11.335], [-8.102, 6.026, -11.03], [1.865, 6.016, -11.08], [-2.21, 8.762, -9.614], [4.095, 4.619, -9.436], [-0.012, 10.273, -9.298], [2.175, 8.791, -9.51], [-0.013, 4.625, -9.333], [2.077, 2.87, -9.463], [-4.186, 4.61, -9.162], [-2.117, 3.026, -9.23], [-0.019, 11.773, -7.288], [4.136, 5.906, -7.271], [-0.013, 5.954, -7.236], [-4.153, 6.007, -7.183], [2.08, 7.285, -7.303], [-2.086, 7.35, -7.345], [-6.277, 7.29, -7.297], [6.231, 7.246, -7.25], [-4.154, 4.557, -5.193], [2.077, 8.88, -5.193], [0.0, 10.478, -5.193], [-2.077, 8.88, -5.193], [0.0, 4.557, -5.193], [-2.077, 2.96, -5.193], [4.154, 4.557, -5.193], [2.077, 2.96, -5.193], [-4.154, 5.92, -3.116], [2.077, 7.283, -3.116], [-8.308, 5.92, -3.116], [-2.077, 7.283, -3.116], [0.0, 5.92, -3.116], [6.231, 7.283, -3.116], [4.154, 5.92, -3.116], [-6.231, 7.283, -3.116], [-4.154, 4.557, -1.038], [2.077, 8.88, -1.038], [0.0, 10.478, -1.038], [-2.077, 8.88, -1.038], [0.0, 4.557, -1.038], [-2.077, 2.96, -1.038], [4.154, 4.557, -1.038], [2.077, 2.96, -1.038], [-4.154, 5.92, 1.038], [2.077, 7.283, 1.038], [-8.308, 5.92, 1.038], [-2.077, 7.283, 1.038], [0.0, 5.92, 1.038], [6.231, 7.283, 1.038], [4.154, 5.92, 1.038], [-6.231, 7.283, 1.038], [-4.154, 4.557, 3.116], [2.077, 8.88, 3.116], [0.0, 10.478, 3.116], [-2.077, 8.88, 3.116], [0.0, 4.557, 3.116], [-2.077, 2.96, 3.116], [4.154, 4.557, 3.116], [2.077, 2.96, 3.116], [-4.154, 5.92, 5.193], [2.077, 7.283, 5.193], [-8.308, 5.92, 5.193], [-2.077, 7.283, 5.193], [0.0, 5.92, 5.193], [6.231, 7.283, 5.193], [4.154, 5.92, 5.193], [-6.231, 7.283, 5.193], [-0.088, 10.481, 7.136], [4.232, 4.36, 7.196], [-4.138, 4.686, 7.321], [2.085, 9.032, 7.143], [-0.079, 4.71, 7.411], [1.976, 2.987, 7.279], [-2.078, 2.945, 7.264], [-1.965, 8.561, 7.58], [4.272, 5.997, 8.98], [-2.415, 5.675, 9.382], [-0.242, 11.914, 9.139], [2.244, 7.429, 9.255], [6.124, 7.421, 9.492], [-0.323, 7.691, 9.854], [1.382, 2.04, 9.777], [1.155, 4.992, 10.167], [-5.408, 6.626, 10.997], [0.204, 9.983, 10.575], [3.232, 9.634, 10.548], [-3.053, 7.725, 11.372], [-1.561, 4.101, 11.608], [4.146, 5.457, 11.486], [5.469, 7.706, 12.648], [-1.816, 10.025, 12.731], [2.268, 7.19, 12.795], [3.302, 3.242, 12.881], [0.327, 2.391, 12.776], [-0.787, 6.452, 12.85], [-3.841, 5.397, 12.909], [1.284, 10.72, 12.991], [4.374, 5.533, 14.076], [1.273, 4.808, 13.986], [7.497, 6.294, 14.0], [-1.781, 4.07, 14.008], [3.356, 9.24, 14.087], [0.243, 8.512, 14.092], [-5.986, 7.032, 14.117], [-2.887, 7.76, 14.089], [5.945, 5.906, 14.792], [2.825, 5.179, 14.784], [-0.255, 4.43, 14.8], [-3.374, 3.664, 14.829], [1.792, 8.878, 14.917], [-1.314, 8.155, 14.862], [-4.431, 7.374, 14.851], [0.758, 0.726, 14.889], [3.876, 7.391, 15.795], [-1.309, 2.2, 15.784], [4.909, 3.695, 15.807], [0.764, 6.644, 15.813], [1.788, 2.976, 15.814], [-0.295, 10.363, 15.83], [-2.341, 5.904, 15.809], [-5.462, 5.162, 15.836], [5.939, 5.911, 16.809], [-3.372, 3.678, 16.798], [1.806, 8.869, 16.823], [0.766, 0.732, 16.82], [-0.276, 4.423, 16.796], [-4.426, 7.392, 16.817], [2.843, 5.176, 16.819], [-1.338, 8.132, 16.812], [7.515, 6.281, 17.718], [-1.829, 4.056, 17.706], [3.362, 9.238, 17.715], [-5.995, 7.02, 17.72], [1.283, 4.804, 17.708], [-2.883, 7.762, 17.726], [4.398, 5.544, 17.716], [0.236, 8.507, 17.718], [0.241, 2.582, 18.686], [-0.799, 6.288, 18.676], [-3.919, 5.539, 18.691], [3.356, 3.32, 18.693], [2.32, 7.027, 18.685], [-1.835, 9.98, 18.698], [5.44, 7.76, 18.689], [1.281, 10.72, 18.709], [7.514, 6.272, 19.672], [-1.835, 4.07, 19.639], [3.36, 9.239, 19.658], [-5.988, 7.017, 19.672], [1.284, 4.805, 19.647], [-2.886, 7.765, 19.666], [4.406, 5.534, 19.66], [0.228, 8.51, 19.661], [0.761, 0.729, 20.593], [-0.28, 4.439, 20.543], [-3.388, 3.691, 20.56], [-4.448, 7.388, 20.586], [2.853, 5.177, 20.566], [-1.337, 8.136, 20.576], [5.976, 5.902, 20.579], [1.796, 8.866, 20.57]]}}, {"contact_face": "(10-11)", "contact_strains_percent": [3.1, 0.3], "area_angstrom2": 98.4, "formula": "As50B63Ga21In24Y37", "electron_barrier_eV": 0.15, "hole_barrier_eV": 0.37, "interface_energy_J_per_m2": 0.55, "rough_electron_barriers_at_the_semiconductors_upper_and_lower_faces_from_the_field_in_its_middle_eV": [0.23, 0.07], "depth_of_the_deepest_atom_whose_bonding_differs_from_the_bulks_angstrom": 4.1, "k_mesh": [4, 4, 1], "largest_force_eV_per_angstrom": 0.083, "relaxation_settled": true, "thickest_mixed_layer_angstrom": 2.7, "contact_atoms": 100, "contact_atoms_over_3.6_angstrom_from_the_semiconductors": 59, "structure_from_the_learned_potential": {"lattice_angstrom": [[8.308, 5.92, 0.0], [-8.308, 5.92, 0.0], [4.658, 0.247, 38.315]], "species": ["B", "B", "B", "B", "B", "B", "Y", "Y", "Y", "Y", "B", "B", "B", "B", "Y", "B", "Y", "B", "B", "B", "B", "B", "B", "B", "Y", "Y", "Y", "Y", "As", "As", "As", "Y", "As", "Y", "As", "Ga", "As", "Y", "In", "As", "As", "As", "In", "In", "In", "Ga", "Ga", "Ga", "As", "Ga", "As", "As", "As", "As", "In", "As", "In", "As", "In", "As", "In", "Ga", "As", "Ga", "As", "Ga", "As", "Ga", "As", "As", "In", "As", "In", "As", "In", "As", "In", "Ga", "As", "Ga", "As", "Ga", "As", "Ga", "As", "As", "In", "As", "In", "As", "In", "As", "In", "Ga", "As", "Ga", "As", "Ga", "As", "Ga", "As", "As", "As", "As", "As", "In", "In", "In", "In", "Ga", "Ga", "As", "Ga", "As", "Ga", "As", "As", "As", "In", "As", "In", "In", "In", "As", "As", "As", "Y", "B", "Y", "Y", "Y", "B", "B", "Y", "Y", "B", "B", "B", "B", "B", "B", "B", "B", "B", "B", "B", "B", "Y", "Y", "Y", "Y", "Y", "Y", "B", "B", "B", "B", "B", "B", "B", "B", "B", "B", "B", "B", "Y", "Y", "Y", "Y", "Y", "Y", "B", "B", "B", "B", "B", "B", "B", "B", "B", "B", "B", "B", "Y", "Y", "Y", "Y", "Y", "Y", "B", "B", "B", "B", "B", "B"], "cartesian_positions_angstrom": [[-0.604, 7.595, -15.744], [-7.504, 6.574, -15.719], [-3.328, 9.549, -15.692], [-4.734, 4.58, -15.658], [-2.051, 2.726, -15.637], [2.194, 5.503, -15.661], [-0.43, 4.938, -15.314], [-3.182, 6.926, -15.319], [0.971, 9.851, -15.307], [6.547, 5.934, -15.149], [-5.708, 5.929, -15.127], [-0.45, 2.303, -15.101], [3.982, 4.908, -15.097], [0.95, 7.106, -15.092], [2.285, 2.815, -15.045], [-1.596, 9.058, -14.916], [3.658, 7.711, -14.898], [-3.101, 4.187, -14.831], [0.237, 1.313, -14.057], [-6.818, 6.293, -14.046], [1.546, 6.063, -14.021], [2.852, 5.143, -13.974], [-0.952, 9.828, -13.542], [-2.469, 5.214, -13.446], [-0.715, 7.195, -12.935], [-1.55, 2.887, -12.879], [-5.007, 4.696, -12.886], [4.946, 3.859, -12.832], [-3.612, 7.013, -12.528], [0.835, 9.347, -12.51], [5.355, 6.54, -12.022], [-0.158, 11.785, -11.854], [3.313, 7.952, -11.787], [2.079, 5.341, -11.536], [1.0, 2.61, -11.314], [-2.256, 5.11, -11.058], [-0.29, 6.302, -10.234], [-4.993, 7.555, -9.962], [-1.892, 2.621, -9.699], [3.769, 4.372, -9.374], [-4.116, 4.837, -9.354], [0.188, 10.543, -9.291], [-1.739, 8.728, -9.728], [2.277, 8.904, -9.38], [1.045, 3.75, -8.736], [4.172, 5.807, -7.339], [0.024, 5.916, -7.336], [0.016, 11.8, -7.228], [6.228, 7.243, -7.368], [-4.075, 6.009, -7.169], [-6.282, 7.341, -7.342], [2.154, 7.266, -7.32], [-2.036, 7.379, -7.346], [-4.154, 4.557, -5.193], [2.077, 8.88, -5.193], [0.0, 10.478, -5.193], [-2.077, 8.88, -5.193], [0.0, 4.557, -5.193], [-2.077, 2.96, -5.193], [4.154, 4.557, -5.193], [2.077, 2.96, -5.193], [-4.154, 5.92, -3.116], [2.077, 7.283, -3.116], [-8.308, 5.92, -3.116], [-2.077, 7.283, -3.116], [0.0, 5.92, -3.116], [6.231, 7.283, -3.116], [4.154, 5.92, -3.116], [-6.231, 7.283, -3.116], [-4.154, 4.557, -1.038], [2.077, 8.88, -1.038], [0.0, 10.478, -1.038], [-2.077, 8.88, -1.038], [0.0, 4.557, -1.038], [-2.077, 2.96, -1.038], [4.154, 4.557, -1.038], [2.077, 2.96, -1.038], [-4.154, 5.92, 1.038], [2.077, 7.283, 1.038], [-8.308, 5.92, 1.038], [-2.077, 7.283, 1.038], [0.0, 5.92, 1.038], [6.231, 7.283, 1.038], [4.154, 5.92, 1.038], [-6.231, 7.283, 1.038], [-4.154, 4.557, 3.116], [2.077, 8.88, 3.116], [0.0, 10.478, 3.116], [-2.077, 8.88, 3.116], [0.0, 4.557, 3.116], [-2.077, 2.96, 3.116], [4.154, 4.557, 3.116], [2.077, 2.96, 3.116], [-4.154, 5.92, 5.193], [2.077, 7.283, 5.193], [-8.308, 5.92, 5.193], [-2.077, 7.283, 5.193], [0.0, 5.92, 5.193], [6.231, 7.283, 5.193], [4.154, 5.92, 5.193], [-6.231, 7.283, 5.193], [0.023, 10.367, 7.092], [-0.043, 4.522, 7.235], [-4.132, 4.629, 7.342], [4.167, 4.569, 7.313], [2.175, 8.876, 7.243], [-2.113, 8.888, 7.244], [2.074, 2.965, 7.333], [-2.116, 2.897, 7.385], [0.042, 11.811, 8.994], [-0.13, 5.917, 9.26], [2.115, 7.074, 9.18], [-4.15, 5.954, 9.504], [-2.113, 7.408, 9.371], [4.254, 5.821, 9.49], [-6.311, 7.337, 9.477], [6.315, 7.264, 9.602], [0.282, 10.526, 11.021], [2.265, 8.794, 11.036], [-0.518, 4.716, 11.351], [-3.278, 4.325, 11.521], [0.168, 2.115, 11.408], [-1.807, 9.013, 11.464], [4.066, 4.514, 11.698], [1.515, 7.243, 13.282], [-5.419, 6.28, 13.322], [1.646, 4.381, 13.606], [4.428, 5.298, 13.641], [5.889, 7.418, 13.656], [-1.24, 6.266, 13.73], [0.191, 11.323, 13.762], [-1.28, 9.132, 13.807], [0.183, 2.238, 13.819], [-3.846, 8.459, 13.82], [3.074, 9.417, 13.946], [3.444, 6.626, 14.335], [6.014, 4.696, 14.394], [0.318, 8.752, 14.414], [1.759, 1.85, 14.445], [-3.748, 5.768, 14.47], [-0.706, 3.525, 14.502], [-0.236, 4.626, 15.738], [3.944, 7.595, 15.74], [1.096, 9.577, 15.791], [6.65, 5.62, 15.799], [-3.04, 6.629, 15.78], [2.503, 2.69, 15.802], [-2.845, 3.871, 16.115], [1.277, 6.808, 16.144], [4.036, 4.853, 16.177], [-5.681, 5.855, 16.212], [-1.522, 8.786, 16.255], [-0.119, 1.832, 16.281], [-1.321, 6.086, 16.529], [5.61, 7.072, 16.539], [2.829, 9.05, 16.549], [1.475, 4.125, 16.555], [0.054, 11.007, 16.58], [-4.104, 8.097, 16.568], [-3.456, 8.993, 18.085], [-0.661, 6.986, 18.05], [-7.585, 6.007, 18.105], [2.098, 5.049, 18.06], [-4.817, 4.041, 18.058], [-2.071, 2.091, 18.076], [0.876, 9.212, 18.464], [3.648, 7.252, 18.437], [-3.282, 6.258, 18.454], [6.413, 5.276, 18.478], [-0.507, 4.279, 18.455], [2.255, 2.322, 18.489], [-1.731, 8.469, 18.873], [1.045, 6.492, 18.83], [-5.883, 5.514, 18.877], [3.81, 4.532, 18.861], [-3.111, 3.539, 18.836], [-0.342, 1.562, 18.902], [-1.073, 9.383, 20.404], [1.691, 7.411, 20.333], [-5.233, 6.431, 20.407], [4.454, 5.441, 20.363], [-2.465, 4.45, 20.354], [0.297, 2.484, 20.427], [3.239, 9.636, 20.74], [6.03, 7.654, 20.737], [-0.911, 6.675, 20.712], [0.487, 11.62, 20.754], [1.843, 4.703, 20.759], [-3.691, 8.646, 20.725], [0.629, 8.879, 21.14], [3.393, 6.905, 21.104], [-3.557, 5.91, 21.142], [6.187, 4.86, 21.157], [-0.718, 3.906, 21.156], [1.952, 2.005, 21.215]]}, "structure_relaxed_in_r2scan": {"lattice_angstrom": [[8.308, 5.92, 0.0], [-8.308, 5.92, 0.0], [4.683, 0.227, 38.3]], "species": ["B", "B", "B", "B", "B", "B", "Y", "Y", "Y", "Y", "B", "B", "B", "B", "Y", "B", "Y", "B", "B", "B", "B", "B", "B", "B", "Y", "Y", "Y", "Y", "As", "As", "As", "Y", "As", "Y", "As", "Ga", "As", "Y", "In", "As", "As", "As", "In", "In", "In", "Ga", "Ga", "Ga", "As", "Ga", "As", "As", "As", "As", "In", "As", "In", "As", "In", "As", "In", "Ga", "As", "Ga", "As", "Ga", "As", "Ga", "As", "As", "In", "As", "In", "As", "In", "As", "In", "Ga", "As", "Ga", "As", "Ga", "As", "Ga", "As", "As", "In", "As", "In", "As", "In", "As", "In", "Ga", "As", "Ga", "As", "Ga", "As", "Ga", "As", "As", "As", "As", "As", "In", "In", "In", "In", "Ga", "Ga", "As", "Ga", "As", "Ga", "As", "As", "As", "In", "As", "In", "In", "In", "As", "As", "As", "Y", "B", "Y", "Y", "Y", "B", "B", "Y", "Y", "B", "B", "B", "B", "B", "B", "B", "B", "B", "B", "B", "B", "Y", "Y", "Y", "Y", "Y", "Y", "B", "B", "B", "B", "B", "B", "B", "B", "B", "B", "B", "B", "Y", "Y", "Y", "Y", "Y", "Y", "B", "B", "B", "B", "B", "B", "B", "B", "B", "B", "B", "B", "Y", "Y", "Y", "Y", "Y", "Y", "B", "B", "B", "B", "B", "B"], "cartesian_positions_angstrom": [[-0.654, 7.63, -15.717], [-7.698, 6.653, -15.715], [-3.342, 9.523, -15.69], [-4.727, 4.555, -15.64], [-2.082, 2.732, -15.624], [2.226, 5.397, -15.672], [-0.444, 4.957, -15.325], [-3.175, 6.901, -15.318], [0.943, 9.914, -15.329], [6.478, 5.942, -15.118], [-5.615, 5.906, -15.056], [-0.458, 2.28, -15.116], [3.961, 4.865, -15.105], [0.871, 7.212, -15.035], [2.256, 2.783, -15.063], [-1.637, 9.066, -14.943], [3.607, 7.679, -14.865], [-3.105, 4.166, -14.849], [0.196, 1.277, -14.019], [-6.826, 6.323, -14.149], [1.546, 6.076, -14.12], [2.812, 5.122, -13.988], [-1.018, 9.847, -13.558], [-2.468, 5.173, -13.448], [-0.733, 7.23, -12.917], [-1.55, 2.864, -12.876], [-5.017, 4.708, -12.824], [4.891, 3.85, -12.834], [-3.56, 6.977, -12.532], [0.791, 9.422, -12.583], [5.29, 6.553, -12.094], [-0.286, 11.777, -11.763], [3.296, 7.968, -11.806], [2.072, 5.365, -11.536], [1.088, 2.542, -11.302], [-2.177, 5.11, -11.102], [-0.254, 6.381, -10.27], [-4.863, 7.578, -9.89], [-1.825, 2.771, -9.579], [3.694, 4.414, -9.331], [-4.009, 4.802, -9.316], [0.228, 10.498, -9.265], [-1.725, 8.761, -9.788], [2.339, 8.912, -9.353], [1.041, 3.69, -8.734], [4.154, 5.828, -7.333], [0.012, 5.88, -7.36], [0.03, 11.8, -7.235], [6.228, 7.233, -7.358], [-4.064, 6.022, -7.146], [-6.264, 7.329, -7.319], [2.134, 7.266, -7.305], [-2.03, 7.391, -7.37], [-4.154, 4.557, -5.193], [2.077, 8.88, -5.193], [0.0, 10.478, -5.193], [-2.077, 8.88, -5.193], [0.0, 4.557, -5.193], [-2.077, 2.96, -5.193], [4.154, 4.557, -5.193], [2.077, 2.96, -5.193], [-4.154, 5.92, -3.116], [2.077, 7.283, -3.116], [-8.308, 5.92, -3.116], [-2.077, 7.283, -3.116], [0.0, 5.92, -3.116], [6.231, 7.283, -3.116], [4.154, 5.92, -3.116], [-6.231, 7.283, -3.116], [-4.154, 4.557, -1.038], [2.077, 8.88, -1.038], [0.0, 10.478, -1.038], [-2.077, 8.88, -1.038], [0.0, 4.557, -1.038], [-2.077, 2.96, -1.038], [4.154, 4.557, -1.038], [2.077, 2.96, -1.038], [-4.154, 5.92, 1.038], [2.077, 7.283, 1.038], [-8.308, 5.92, 1.038], [-2.077, 7.283, 1.038], [0.0, 5.92, 1.038], [6.231, 7.283, 1.038], [4.154, 5.92, 1.038], [-6.231, 7.283, 1.038], [-4.154, 4.557, 3.116], [2.077, 8.88, 3.116], [0.0, 10.478, 3.116], [-2.077, 8.88, 3.116], [0.0, 4.557, 3.116], [-2.077, 2.96, 3.116], [4.154, 4.557, 3.116], [2.077, 2.96, 3.116], [-4.154, 5.92, 5.193], [2.077, 7.283, 5.193], [-8.308, 5.92, 5.193], [-2.077, 7.283, 5.193], [0.0, 5.92, 5.193], [6.231, 7.283, 5.193], [4.154, 5.92, 5.193], [-6.231, 7.283, 5.193], [0.011, 10.364, 7.092], [-0.044, 4.531, 7.24], [-4.137, 4.623, 7.31], [4.152, 4.585, 7.316], [2.163, 8.877, 7.242], [-2.132, 8.894, 7.238], [2.072, 2.966, 7.334], [-2.113, 2.903, 7.379], [0.04, 11.827, 8.987], [-0.148, 5.936, 9.268], [2.105, 7.086, 9.183], [-4.157, 5.913, 9.49], [-2.132, 7.41, 9.362], [4.247, 5.83, 9.505], [-6.32, 7.343, 9.473], [6.307, 7.29, 9.6], [0.216, 10.553, 11.034], [2.225, 8.813, 11.046], [-0.512, 4.726, 11.36], [-3.254, 4.22, 11.422], [0.168, 2.135, 11.398], [-1.841, 9.003, 11.457], [4.038, 4.496, 11.696], [1.496, 7.232, 13.283], [-5.373, 6.238, 13.323], [1.666, 4.378, 13.621], [4.424, 5.289, 13.649], [5.898, 7.411, 13.682], [-1.229, 6.285, 13.761], [0.216, 11.328, 13.769], [-1.284, 9.123, 13.8], [0.204, 2.216, 13.796], [-3.836, 8.455, 13.828], [3.074, 9.384, 13.95], [3.432, 6.596, 14.366], [6.018, 4.685, 14.397], [0.329, 8.743, 14.421], [1.781, 1.829, 14.431], [-3.744, 5.759, 14.524], [-0.646, 3.524, 14.52], [-0.223, 4.627, 15.759], [3.964, 7.585, 15.744], [1.095, 9.583, 15.792], [6.656, 5.613, 15.807], [-3.04, 6.631, 15.813], [2.51, 2.679, 15.798], [-2.842, 3.877, 16.125], [1.288, 6.814, 16.144], [4.042, 4.842, 16.188], [-5.676, 5.837, 16.217], [-1.513, 8.786, 16.256], [-0.128, 1.811, 16.286], [-1.304, 6.083, 16.545], [5.614, 7.077, 16.54], [2.844, 9.06, 16.558], [1.476, 4.122, 16.558], [0.066, 11.012, 16.582], [-4.097, 8.103, 16.572], [-3.453, 9.001, 18.093], [-0.643, 6.985, 18.07], [-7.576, 6.006, 18.108], [2.109, 5.06, 18.066], [-4.802, 4.042, 18.064], [-2.066, 2.09, 18.085], [0.887, 9.216, 18.473], [3.661, 7.252, 18.45], [-3.264, 6.27, 18.463], [6.428, 5.278, 18.484], [-0.495, 4.282, 18.459], [2.259, 2.321, 18.495], [-1.724, 8.467, 18.882], [1.052, 6.493, 18.826], [-5.878, 5.522, 18.87], [3.813, 4.538, 18.858], [-3.108, 3.54, 18.839], [-0.331, 1.572, 18.902], [-1.074, 9.367, 20.386], [1.687, 7.407, 20.321], [-5.227, 6.431, 20.382], [4.458, 5.452, 20.352], [-2.47, 4.448, 20.344], [0.3, 2.489, 20.424], [3.233, 9.628, 20.72], [6.038, 7.659, 20.75], [-0.907, 6.669, 20.732], [0.509, 11.607, 20.75], [1.863, 4.707, 20.758], [-3.704, 8.659, 20.707], [0.643, 8.854, 21.124], [3.405, 6.89, 21.108], [-3.591, 5.922, 21.141], [6.219, 4.842, 21.154], [-0.699, 3.886, 21.165], [1.944, 2.015, 21.216]]}}], "notes_on_the_results": {"notes": ["in cells 2 and 3 the two interfaces together are rich in the semiconductor's anions, as the search could choose among a face's endings and add atoms; a real contact with fewer to draw on could have another barrier", "at electron barriers under 0.17 eV the Fermi level is inside r²SCAN's own conduction band, whose electrons may hold the barrier up", "in all of its cells the two crystals have mixed, so the interface isn't abrupt: the barrier there is that of the mixed layer found, and not of the contact's own crystal and face, and the interface energy includes the heat of that reaction, as far as this thin cell and short search let it go", "the search could add or remove atoms at the chemical potentials given, as if from a reservoir, and the interface energy includes what that gained; had the two crystals been their only source, with pure elements left over or the alloy's proportions shifted, the same cells would give 1.30 J/m², or less if those elements reacted in turn", "the calculated gap is 0.2 to 0.4 eV narrower than the measured one"]}, "run_times": ["structure search with the learned potential PET-MAD, 7 runs (143 to 222 atoms): 656 to 1,476 s each on 16 vCPUs (AMD EPYC, Intel Xeon).", "r²SCAN relaxation in our DFT code, 3 runs (194 to 204 atoms): 339 to 882 s each on 16 vCPUs (AMD EPYC, Intel Xeon).", "r²SCAN single point in our DFT code (194 atoms): 243 s on 60 vCPUs (AMD EPYC).", "r²SCAN single point in our DFT code, 2 runs (195 to 204 atoms): 244 to 367 s each on 60 vCPUs (AMD EPYC, Intel Xeon)."]}